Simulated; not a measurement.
{"material": "amorphous Hf₅₂Nb₂₃Al₁₄La₁₁ oxide", "nominal_atomic_percent": {"Al": 4.68, "Hf": 17.39, "La": 3.68, "Nb": 7.69, "O": 66.56}, "how_its_cells_were_made": "The learned potential PET-MAD-S 1.6 cooled 6 melts of about 100 atoms (starting temperature 4100 to 4400 K) at 91 to 97 K/ps, with its pressure corrected to DFT's, to 45% of their starting temperature, and then to 300 K in a few ps. VASP, in r²SCAN+rVV10 without spin, then relaxed each glass's atoms and volume at 0 K. Springs kept the hot anions from pairing. So fast a quench leaves more disorder than a real glass has, and the composition may really crystallise or unmix.", "cell": "Number 5 of 6. One cell's values scatter about the glass's.", "atoms_in_the_cell": {"Al": 5, "Hf": 18, "La": 3, "Nb": 8, "O": 68}, "structure": {"method": "A learned potential's quench, last relaxed in r²SCAN+rVV10 by our DFT code.", "cubic_cell_side_angstrom": 10.798, "positions_angstrom": {"Al": [[1.31, 1.82, 4.74], [3.99, 8.05, 1.26], [8.57, 9.68, 2.85], [5.97, 8.1, 3.66], [10.15, 9.89, 0.03]], "Hf": [[6.43, 3.07, 6.76], [0.7, 9.32, 3.24], [1.06, 8.16, 7.91], [3.67, 10.75, 3.59], [9.88, 0.29, 6.02], [4.06, 4.54, 1.22], [6.5, 3.72, 9.85], [6.73, 4.41, 3.18], [1.13, 6.96, 0.09], [9.27, 2.58, 3.76], [9.07, 6.54, 3.45], [3.34, 7.48, 5.33], [6.26, 6.26, 6.41], [6.72, 0.69, 4.16], [9.06, 8.2, 6.22], [3.66, 5.8, 8.29], [9.05, 1.53, 9.41], [2.29, 10.46, 9.98]], "La": [[6.5, 9.09, 8.88], [0.68, 3.12, 7.5], [1.41, 2.06, 1.48]], "Nb": [[3.61, 3.9, 4.75], [7.21, 6.82, 0.89], [8.85, 5.89, 8.53], [9.86, 4.39, 0.46], [6.3, 1.01, 0.97], [3.63, 2.61, 9.59], [3.54, 0.11, 6.79], [1.61, 5.97, 2.98]], "O": [[0.4, 2.45, 3.36], [7.54, 2.18, 0.03], [8.74, 5.61, 1.62], [8.24, 9.93, 6.59], [5.09, 2.76, 0.35], [9.59, 3.04, 1.67], [4.46, 8.68, 2.86], [6.8, 4.87, 7.92], [2.65, 3.62, 0.15], [10.14, 7.12, 7.61], [1.9, 7.81, 3.94], [2.88, 8.83, 0.19], [7.7, 7.3, 7.55], [5.24, 2.69, 8.52], [2.2, 6.78, 9.24], [0.58, 7.53, 1.95], [5.58, 7.73, 0.54], [3.19, 1.11, 0.16], [6.56, 6.53, 3.04], [8.66, 4.49, 3.9], [8.26, 4.72, 10.07], [10.34, 2.25, 5.56], [5.01, 10.56, 7.82], [7.59, 0.02, 1.83], [8.04, 6.77, 5.17], [7.91, 7.33, 10.07], [4.65, 4.92, 9.88], [4.57, 2.77, 5.89], [1.9, 3.64, 5.35], [4.24, 5.38, 6.33], [0.37, 8.68, 9.93], [2.44, 9.63, 8.05], [7.5, 1.9, 5.59], [8.23, 8.03, 1.99], [8.73, 10.4, 9.93], [0.52, 0.42, 10.56], [0.59, 0.05, 4.56], [2.19, 6.95, 6.81], [10.09, 9.88, 1.81], [9.52, 4.6, 7.52], [10.21, 1.09, 7.86], [6.26, 4.96, 1.08], [4.8, 3.86, 3.08], [6.41, 4.55, 5.25], [2.73, 3.9, 8.36], [2.84, 1.21, 8.57], [3.27, 5.86, 4.12], [4.97, 0.33, 5.2], [2.11, 10.39, 2.36], [7.7, 2.46, 8.33], [10.4, 3.04, 9.93], [5.37, 7.69, 5.25], [0.68, 5.16, 1.18], [5.72, 10.64, 10.56], [3.11, 6.46, 1.32], [0.1, 5.78, 3.98], [10.36, 6.0, 9.92], [2.9, 1.79, 3.8], [3.1, 9.56, 5.41], [9.66, 8.53, 4.13], [5.2, 0.74, 2.61], [5.08, 7.2, 7.96], [2.44, 4.22, 2.66], [7.21, 2.43, 3.0], [7.04, 9.45, 3.89], [2.07, 1.26, 6.3], [8.85, 0.45, 4.03], [0.02, 9.3, 6.59]]}}, "density": {"method": "The volume that VASP's r²SCAN+rVV10 gave after the learned potential's quench.", "known_error": "It was 4% from the measured density (root mean square) in 45 oxide glasses and dense films.", "g_per_cm3": 7.38}, "thermal_conductivity": {"method": "Calculated by the harmonic theory of Allen and Feldman, in r²SCAN+rVV10 without spin, by our plane-wave PAW DFT code. That relaxed the cell's atoms again at its volume, to 0.003 eV/Å, and found its force constants by perturbation theory, at 500 eV and Γ. They were interpolated to 4×4×4 wavevectors, with the long-ranged forces of the Born charges. A mode's diffusivity sums its couplings to the others by the heat flux, and we gave that sum's delta function a Gaussian's standard deviation of 1.1 meV, which is four spacings of the lower half of the modes. The modes have Bose–Einstein statistics, and the structure is frozen at every temperature. Anharmonicity, the long free paths of sound waves, any electrons' heat and a film's interfaces are left out.", "known_error": "It usually reads low, and it failed its check on films. For about 55 bulk oxide glasses at room temperature, it gave a median 0.8 of the measured value, and 0.65 to 1.1 for eight in ten. About a quarter of those were measured as diffusivities, which we multiplied by our own heat capacities. For 19 oxide and nitride films the median was 0.8 too, but that range was 0.5 to 1.6, and it predicted the changes between one laboratory's films no better than assuming none. In–Zn and In–Ga–Zn oxides read 0.45 to 0.75, and no oxide of Hf or Zr could be checked. Other temperatures are nearly unchecked, and the cold values can be much lower still, as Si₃N₄'s was at 100 K.", "at_300_k_w_per_m_k": 0.81, "along_x_y_and_z_at_300_k_w_per_m_k": [0.8, 0.785, 0.845], "by_temperature_w_per_m_k": {"100 K": 0.379, "150 K": 0.533, "200 K": 0.654, "250 K": 0.744, "300 K": 0.81, "400 K": 0.895, "500 K": 0.943, "600 K": 0.972}}, "dielectric_response": {"method": "Perturbation theory in r²SCAN+rVV10 by our DFT code, on a shifted 2×2×2 mesh, with the ions' part from the harmonic modes at Γ. One soft mode can dominate that part in a cell.", "known_error": "These weren't themselves checked against measurements. In 356 oxide cells both constants were a median 2% above those of a method in VASP, whose static constant erred by about 25% against measured oxides. That one was 1.6 to 1.8 times too high for five of nine films with much La or Zr, and only 0.4 to 0.6 of the four highest measured constants, those of Nb₂O₅, SrTa₂O₆, LaLuO₃ and a bismuth borate.", "electronic_dielectric_constant": 4.4, "static_dielectric_constant": 23.6, "mean_born_charges_e": {"Al": 3.17, "Hf": 4.99, "La": 4.58, "Nb": 5.71, "O": -2.43}}, "run_times": ["r²SCAN+rVV10 relaxation, perturbation theory with a field and Allen–Feldman sums in our DFT code (102 atoms): 691 s on 16 vCPUs (AMD EPYC)."]}